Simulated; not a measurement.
{"formula": "TiP2", "space_group": "Pnma", "property": "plasma frequency and Fermi velocity", "method": {"name": "r²SCAN", "program": "The DFT code and BoltzTraP2 26.3.1", "known_error": "In our tests on 28 metals, its plasma frequencies missed the measured ones by 13% in the median and were mostly too high, most of all in the magnets Fe and FeSn, at 1.7 and 2.6 times the measured."}, "notes": ["BoltzTraP2 interpolated the bands from 216 irreducible k-points. The sums over the Fermi surface are at 300 K, without spin–orbit coupling. The plasma frequency is Drude's, unscreened. All electrons are taken to have one mean free path λ, which isn't calculated. Correlations that make electrons heavier are left out."], "values": {"plasma_frequency_eV": 2.04, "rms_fermi_velocity_1e5_m_per_s": 3.54, "resistivity_times_mean_free_path_1e-16_ohm_m2": 45.3, "lowest_plasma_frequency_eV": 1.7, "highest_plasma_frequency_eV": 2.25, "resistivity_times_mean_free_path_along_best_axis_1e-16_ohm_m2": 37.5, "resistivity_times_mean_free_path_along_worst_axis_1e-16_ohm_m2": 73.4}, "structure": {"cell": {"a": 6.158, "b": 3.35, "c": 8.267}, "sites": [["Ti", "4c", 0.2328, 0.25, 0.166], ["P", "4c", 0.0883, 0.25, 0.8624], ["P", "4c", 0.1208, 0.25, 0.46]], "relaxed_in": "r²SCAN", "starting_structure": "a calculated one from the Materials Project"}, "ground_state": {"method": "r²SCAN", "program": "dft", "energy_above_hull_meV_per_atom": 0, "magnetic_order": "none"}, "notes_on_the_results": {"notes": ["The plasma frequency is 2.25 eV along a, 2.13 along b and 1.70 along c, with a root mean square of 2.04.", "The resistivity times λ is 37.5 × 10⁻¹⁶ Ω m² along a, 38.6 along b and 73.4 along c, with a harmonic mean of 45.3."]}, "run_times": {"this_property": ["r²SCAN single point with band energies, 3 runs (12 atoms, 270 k-points): from 5 s (bands at 84 k-points) to 8 s (bands at 320 k-points) on 16 vCPUs (AMD EPYC), summing to 19 s.", "BoltzTraP2, band interpolation and Boltzmann transport, 2 runs (12 atoms, 6 bands): 3 s (216 irreducible k-points) and 4 s (84 irreducible k-points) on 4 vCPUs (Intel Xeon).", "Together these used 5.5 vCPU-minutes."]}}